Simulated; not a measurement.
{"formula": "AgBrCl2", "space_group": "R-3m", "property": "band gap", "method": {"name": "HSE06, without phonons or spin–orbit coupling, but for the values that name the coupling", "program": "dft", "known_error": "In our tests on 80 compounds of Cu or Ag, HSE06 missed the measured gap by 0.35 eV on average, and was usually too narrow."}, "notes": ["Coordinates of k are in the reciprocal axes of the conventional cell."], "structure": {"cell": {"a": 3.995, "c": 23.058}, "sites": [["Ag", "3a", 0, 0, 0], ["Br", "3b", 0, 0, 0.5], ["Cl", "6c", 0, 0, 0.3951]], "relaxed_in": "r²SCAN+rVV10", "starting_structure": "a calculated one from the Open Quantum Materials Database"}, "values": {"band_gap_eV": 1.68, "gap_type": "direct", "valence_top_at": "zone-boundary point k = (0, 0, 1.5)", "conduction_bottom_at": "zone-boundary point k = (0, 0, 1.5)", "least_direct_gap_eV": 1.68, "band_gap_with_spin_orbit_eV": 1.63}, "ground_state": {"method": "r²SCAN+rVV10", "program": "dft", "energy_above_hull_meV_per_atom": 60, "band_gap_eV": 0.74, "magnetic_order": "none"}, "notes_on_the_results": {"notes": ["The gap with spin–orbit coupling is HSE06's, less the 0.05 eV that the coupling takes from the gap in r²SCAN on this structure."]}, "run_times": {"this_property": ["HSE06 single point with band energies (4 atoms, 196 k-points, bands at 2 k-points): 11 s on 16 vCPUs (AMD EPYC).", "r²SCAN single point, 2 runs (4 atoms): 7 s (432 k-points) and 10 s (100 k-points) on 4 vCPUs (Intel Xeon).", "r²SCAN single point with band energies, 3 runs (4 atoms, 256 k-points): from 7 s (bands at 151 k-points) to 16 s (bands at 17 k-points) on 4 vCPUs (Intel Xeon), summing to 30 s.", "r²SCAN+SOC single point with band energies (4 atoms, 196 k-points, with a search for the band edges over many further k-points): 7 s on 16 vCPUs (Intel Xeon).", "Together these used 7.9 vCPU-minutes.", "Of these, the runs added for a study of the band edges with spin–orbit coupling (methods run: r²SCAN, r²SCAN+SOC) used 5.0 vCPU-minutes.", "A calculation may also rest on runs that weren't added for it."]}}